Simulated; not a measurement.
{"formula": "V6SnGe", "space_group": "Amm2", "property": "magnetocrystalline anisotropy and orbital moments", "method": {"name": "r²SCAN with spin–orbit coupling, in the projected form, by second variation, summed by tetrahedra, without the spins' canting", "program": "dft", "known_error": "On 20 ferromagnetic metals in our tests, given their measured structures and orders, it had the measured easy direction for 16 and the anisotropy constant within a factor of two for 10, but another order can reverse its sign. r²SCAN has no unique form for spins that can tilt. On 60 random magnets with small cells, in the DFT code but with smearing, older PAW data and coarser k-meshes, the spin–orbit part in its multicollinear form, which we trust less, differed from the projected form's by a median of 21%, and had the other sign for 6."}, "notes": ["In the calculated order, spins are opposed in all of the V2–V4 pairs at 2.49 Å and in all of the V1–V3 pairs at 2.57 Å. An element's sites are numbered as they come in the structure. The real crystal's pattern can be another.", "The anisotropy field is 2K/M, the magnetic hardness is √(K/μ₀M²), and the bound on the energy product is for a coercivity as large as that field.", "The anisotropy is for 0 K, and includes the dipolar energy. We haven't tested the orbital moments against measurements.", "The remaining notes are on the crystal's structure and ground state.", "r²SCAN can give a metal moments that are too large, or that the real one lacks, and can choose the wrong order."], "caution": "The crystal's structure or ground state is in some doubt; see the notes after the results.", "values": {"anisotropy_constant_MJ_per_m3": 0.14, "anisotropy_energy_meV_per_magnetic_atom": 0.017, "easy_axis": "a", "hard_axis": "b", "direction_is_clear_of_the_k_point_error": true, "anisotropy_field_T": 1.8, "magnetic_hardness_parameter": 2.12, "bound_on_the_energy_product_kJ_per_m3": 8, "spin_magnetisation_T": 0.2, "orbital_moments_μB": {"spins along a": {"V1": -0.01, "V2": -0.011, "V3": -0.016, "V4": -0.016}, "spins along c": {"V1": -0.007, "V2": -0.008, "V3": -0.021, "V4": -0.019}}}, "structure": {"cell": {"a": 4.37, "b": 5.884, "c": 9.004}, "sites": [["V", "2a", 0, 0, 0], ["V", "2b", 0.5, 0, 0.2625], ["V", "4d", 0, 0.2464, 0.7321], ["V", "4e", 0.5, 0.2384, 0.0337], ["Sn", "2a", 0, 0, 0.4748], ["Ge", "2b", 0.5, 0, 0.7882]], "relaxed_in": "r²SCAN", "starting_structure": "a calculated one from the Alexandria database"}, "ground_state": {"method": "r²SCAN", "program": "dft", "energy_above_hull_meV_per_atom": 78, "magnetic_order": "ferrimagnetic", "kind_of_order_is_decided_in_this_method": false}, "notes_on_the_results": {"notes": ["Spin–orbit coupling is added to the collinear state by second variation. In r²SCAN the spin moments within atomic spheres are V1 −0.81, V2 −0.81, V3 0.87, V4 0.82 μB.", "The easiest direction is a. Spins along c cost 0.0173 meV per magnetic atom more, and along b, the hardest, 0.0306. The barrier between the first two is K = 0.144 MJ/m³, to within about 0.039 from the k-points and how they are summed.", "In meV per magnetic atom, the energy along c less that along a is made of +0.0158 from spin–orbit coupling in second variation with smearing, +0.0006 from removing the smearing and +0.0009 from the dipolar fields between the atoms (without a sample's shape). Half the change in each element's spin–orbit energy is V +0.0109, Sn +0.0035, Ge +0.0016. That splits what two elements cause together equally between them, and would add up to the first part if second order were exact.", "Orbital moments are means over a site's atoms, projected on orthogonalised (Löwdin) atomic orbitals, in second variation, and positive where parallel to the atom's spin.", "The dipolar part is summed over the spin density of the run without spin–orbit coupling. It leaves out each atom's field on itself, taking an atom to be all the points that lie nearest to it. With touching spheres as the atoms, it would be +0.0010 meV per magnetic atom, in place of +0.0009.", "In its projected form, r²SCAN sees the spin density only along the direction that is being tested, so a tilt of the spins away from that direction has no exchange field. Symmetry lets the spins cant when they lie along some of these directions. The projected form leaves out the energy of that canting, which can exceed the whole anisotropy, and reverse its sign.", "The finest k-mesh has 3,528 points. The directions' energies are summed on it by tetrahedra, which have no smearing but converge more slowly with the k-mesh. The density, the spin and orbital moments and the elements' shares have a Gaussian smearing of 0.1 eV. The PAW data and the cutoff, of 429 eV, are the defaults of the DFT code.", "The remaining notes are on the crystal's structure and ground state.", "Another structure of this formula, one built by analogy with a form of V₆GeSi, in space group Pm-3, lies 37 meV per atom below the crystal.", "The magnetic order is undecided, since the lowest states are too close to rank with confidence."]}, "run_times": {"this_property": ["r²SCAN single point (8 atoms, 441 k-points, spin-polarised): 30 s on 4 vCPUs (Intel Xeon).", "NumPy and SciPy, dipolar sum over the spin density: 3 s on 4 vCPUs (Intel Xeon).", "r²SCAN single point with force-theorem magnetic anisotropy, continued from the converged state (8 atoms, 441 k-points, 3,528-point k-mesh for the non-self-consistent bands, spin-polarised): 5.2 min on 4 vCPUs (Intel Xeon).", "Together these used 23 vCPU-minutes."]}}